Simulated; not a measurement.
{"formula": "TlTiO(PO4)", "space_group": "Pna2_1", "property": "the electronic and static permittivities, Born charges and optical vibrations at Γ", "method": {"name": "the dielectric response, starting from the crystal as relaxed in PBE+D3", "program": "our DFT code", "run_in": "PBE+D3", "as_run": ["Our DFT code calculated the response to a field and the vibrations at Γ by perturbation theory in PBE+D3, for the relaxed crystal."], "by_quantity": ["birefringence: PBE+D3, of the electrons alone, at long wavelengths; in size", "refractive index: PBE+D3, of the electrons alone, at long wavelengths"], "in_general": "Perturbation theory gives the electronic permittivity and, except in most magnets, the Born charges. Where it can't take the ground state's functional, another stands in. Harmonic vibrations give the ions' part. Against measurements, r²SCAN's electronic permittivity was typically 5% off (HSE06's 2%), at worst 31% high or 66% low, and the top frequency 3%. Across 120 crystals, r²SCAN's static permittivity was typically 4% off below 20, and 21% above. Our DFT code gives the electrons' response and force constants. A repeat uses VASP. Our own scripts take slopes where runs give only forces or Berry phases, impose symmetry and sum rules, find the modes, and apply Gonze and Lee's formulas."}, "notes": ["Our DFT code calculated the response to a field and the vibrations at Γ by perturbation theory in PBE+D3, for the relaxed crystal."], "caution": "Some of these results are doubtful; see the notes after them.", "values": {"electronic_permittivity": 4.49, "static_permittivity": 32.5, "refractive_index": 2.119, "birefringence": 0.077, "lowest_optical_vibration_at_Γ_in_cm⁻¹": 19, "highest_vibration_at_Γ_without_the_longitudinal_shift_in_cm⁻¹": 1060, "highest_vibration_at_Γ_with_the_longitudinal_shift_in_cm⁻¹": 1065}, "structure": {"cell": {"a": 13.101, "b": 6.59, "c": 10.581}, "sites": [["Tl", "4a", 0.1052, 0.1995, 0], ["Tl", "4a", 0.1141, 0.7871, 0.2462], ["Ti", "4a", 0.1292, 0.4987, 0.5839], ["Ti", "4a", 0.2454, 0.7628, 0.8345], ["P", "4a", 0.0014, 0.3319, 0.3282], ["P", "4a", 0.1794, 0.0044, 0.5769], ["O", "4a", 0.0132, 0.5437, 0.7038], ["O", "4a", 0.0143, 0.4786, 0.4408], ["O", "4a", 0.0943, 0.8046, 0.8501], ["O", "4a", 0.0993, 0.2023, 0.3099], ["O", "4a", 0.1135, 0.1943, 0.6055], ["O", "4a", 0.1148, 0.815, 0.5449], ["O", "4a", 0.2212, 0.4587, 0.4482], ["O", "4a", 0.2207, 0.5514, 0.7026], ["O", "4a", 0.2505, 0.4606, 0.1928], ["O", "4a", 0.247, 0.5475, 0.9634]], "relaxed_in": "PBE+D3", "starting_structure": "a measured one from the Crystallography Open Database"}, "notes_on_the_results": {"notes": ["Electronic permittivity ε∞, with the ions held: 4.33 along a, 4.49 along b and 4.66 along c, with a mean of 4.49. Well below the gap and above the vibrations, the mean gives a refractive index of 2.119, and the birefringence is 0.077.", "Born charges in e, as means over directions, with their range over an element's sites: Tl +1.82, Ti +5.81 to +6.17, P +4.26 to +4.41, O −2.96 to −2.14.", "Static permittivity, with the ions free and the cell held: 20.8 along a, 25.6 along b and 51.1 along c, with a mean of 32.5. Of the 28.0 that the ions add to the mean, 4.65 comes from the vibration at 23 cm⁻¹ (kinetic energy 75% Tl and 14% O) and 3.20 from that at 166 cm⁻¹ (50% Ti and 43% O). The polar vibrations' mean frequency, weighted by what each adds and taken over inverse squares, is 48 cm⁻¹.", "Optical vibrations at Γ, without the longitudinal shift, run from 19 to 1060 cm⁻¹, and number 189. The lowest one's kinetic energy is 98% Tl, and the highest one's 64% O and 35% P. With the field that a long polar wave brings, the highest frequency in any direction is 1065 cm⁻¹.", "The lowest frequency is too near zero to tell whether the crystal would distort, since for such a vibration a real one under 20 cm⁻¹ can't be told from an imaginary one."], "on_the_method": {"caveats": ["The lowest frequency is too near zero to tell whether the crystal would distort, since for such a vibration a real one under 20 cm⁻¹ can't be told from an imaginary one.", "D3's coefficients change steeply with this crystal's size, which may have given it a false cell, energy, modulus or magnetic order."]}}, "run_times": {"this_calculation": ["Our DFT code, PBE+D3 DFPT Γ-point phonons, permittivity and Born charges with their ground state (64 atoms, 16 k-points, 72-point k-mesh for the field's response in a reduced basis): 83 min on 16 vCPUs (AMD EPYC)."]}}